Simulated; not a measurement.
{"formula": "CaFe2AsP", "space_group": "I4mm", "property": "band gap", "method": {"name": "HSE06, without phonons or spin–orbit coupling", "program": "dft", "known_error": "In our tests HSE06 closed several narrow gaps, of up to 0.3 eV, and an optical one of 0.75 eV. A zero can also be false where the real crystal has a lower symmetry."}, "notes": ["The run keeps the crystal's symmetry, so it could miss a gap that needs orbitals or charges to order.", "The remaining notes are on the crystal's structure and ground state.", "r²SCAN puts the magnetic metals Cr, Fe and Co too low in energy beside many of their compounds, so one that has been made can seem unstable, most of all where that element is among its competing phases.", "In square sheets of Fe in tetrahedra, r²SCAN gives moments that are too large, and often a gap. Real crystals with such sheets are mostly metals, with smaller moments or, as in FeSe and LiFeAs, no magnetic order.", "r²SCAN can give a metal moments that are too large, or that the real one lacks, and can choose the wrong order."], "caution": "The crystal's structure or ground state is in some doubt; see the notes after the results.", "structure": {"cell": {"a": 3.843, "c": 11.767}, "sites": [["Ca", "2a", 0, 0, 0], ["Fe", "4b", 0, 0.5, 0.239], ["As", "2a", 0, 0, 0.3621], ["P", "2a", 0, 0, 0.6343]], "relaxed_in": "r²SCAN", "starting_structure": "a calculated one from the Open Quantum Materials Database"}, "values": {"band_gap_eV": 0.0}, "ground_state": {"method": "r²SCAN", "program": "dft", "energy_above_hull_meV_per_atom": 47, "band_gap_eV": 0.0, "magnetic_order": "antiferromagnetic"}, "notes_on_the_results": {"notes": ["The valence and conduction bands overlap, by at least 0.31 eV.", "The remaining notes are on the crystal's structure and ground state.", "In its magnetic order, a distortion strains the crystal by up to 1.8%, which is averaged out in the structure that is given."]}, "run_times": {"this_property": ["HSE06 single point with band energies (10 atoms, 90 k-points, bands at 14 k-points, spin-polarised): 47 s on 16 vCPUs (AMD EPYC).", "HSE06 single point (10 atoms, 90 k-points, spin-polarised): 34 s on 16 vCPUs (AMD EPYC).", "Together these used 22 vCPU-minutes."]}}